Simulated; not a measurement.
{"formula": "NaUO2(BO3)", "space_group": "Pbcm", "property": "lattice thermal conductivity", "of": {"temperature_K": 300}, "method": {"name": "harmonic phonons by finite displacements in r²SCAN", "program": "Our DFT code for the forces and phonopy 4.13 for the interpolation, with our own scripts for the force constants and sums", "known_error": "In our tests of r²SCAN, 11 of 136 crystals with a measured structure had an imaginary mode, and in 7 crystals whose lowest mode was at 20i to 73i cm⁻¹, VASP's lay within 9 cm⁻¹ of it."}, "notes": ["Wavevectors q are in the reciprocal axes of the conventional cell.", "The vibrations are calculated without spin–orbit coupling, which can shift them with such heavy atoms.", "The remaining notes are on the crystal's structure and ground state.", "Where empty 5f levels set the gap, that in r²SCAN can be far narrower than a hybrid functional's, and we haven't tested it against measurement.", "With spin–orbit coupling a gap in r²SCAN is usually too narrow, so it needn't be nearer the real one than the gap without."], "caution": "Some of these results are doubtful; see the notes after them.", "structure": {"cell": {"a": 5.819, "b": 10.651, "c": 6.869}, "sites": [["Na", "4c", 0.1064, 0.25, 0], ["U", "4d", 0.4, 0.5662, 0.25], ["B", "4d", 0.2964, 0.8513, 0.25], ["O", "4d", 0.16, 0.4576, 0.25], ["O", "4d", 0.1773, 0.741, 0.25], ["O", "4d", 0.3525, 0.1724, 0.25], ["O", "8e", 0.3666, 0.5887, 0.5826]], "relaxed_in": "r²SCAN", "starting_structure": "a measured one from the Crystallography Open Database"}, "values": {"conductivity_W_per_m_K": null}, "ground_state": {"method": "r²SCAN", "program": "our DFT code", "energy_above_hull_meV_per_atom": 0, "magnetic_order": "none"}, "notes_on_the_results": {"notes": ["No conductivity was calculated, since the Boltzmann equation needs every phonon to be real.", "There are imaginary modes at 2 of the 8 wavevectors that were calculated. The lowest calculated mode is 42i cm⁻¹ at q = (1/2, 0, 0). It has 54% of its kinetic energy on Na, 27% on U and 17% on O. Na moves furthest. So the crystal would distort at 0 K, unless zero-point motion prevents it. Heat can make such a structure stable, which harmonic phonons can't show."]}, "run_times": {"this_property": ["Our DFT code, r²SCAN single point (32 atoms, 64 k-points): 46 s on 4 vCPUs (AMD EPYC).", "Our DFT code, r²SCAN single point, 125 runs: from 20 s (32 atoms, 64 k-points) to 86 s (64 atoms, 32 k-points) on 16 vCPUs, summing to 88 min.", "Our DFT code, r²SCAN DFPT permittivity and Born charges with their ground state (32 atoms, 36 k-points, 144-point k-mesh for the field's response in a reduced basis): 5.1 min on 16 vCPUs (AMD EPYC).", "phonopy, phonon spectrum and thermal properties from given force constants (32 atoms): 6 s on 4 vCPUs (AMD EPYC).", "phonopy, phonon density of states from given force constants (32 atoms): 4 s on 4 vCPUs (AMD EPYC).", "Together these used 25 vCPU-hours."]}}